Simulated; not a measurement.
{"formula": "LuNi", "space_group": "Pnma", "property": "relaxed structure and ground state", "method": {"name": "r²SCAN+D4", "program": "dft", "in_general": "The crystal is relaxed with density functional theory in a plane-wave PAW code, using r²SCAN+D4, with spin. That is r²SCAN, a meta-GGA functional, with the D4 correction for dispersion forces. DFT starts from a learned potential's guess (PET-MAD or PET-OMat) where that lies near the starting structure, and from the starting structure too where the guess goes far. A few collinear magnetic orders are tried wherever a moment survives, and the relaxation keeps the starting symmetry unless such an order lowers it. All this is at 0 K, for perfectly ordered crystals, without zero-point energy, spin–orbit coupling or a Hubbard U. D4 adds an attraction between pairs of atoms, whose strength goes by their elements, their numbers of neighbours and their estimated charges, and a term for triples. For many elements the pairs' strength can change abruptly with the number of neighbours, which put steps of up to 40 meV per atom in the energies of their measured crystals as we scaled the cells. Such steps turned up with Be, Na, Mg, K, Ca, Cr, Mn, Fe, Co, Ni, Rb, Sr, Tc, Ru, Pd, In, Sn, Cs, Ba, Eu, Re, Os, Tl and Pb, though seldom with some of them. Smaller ones, of up to about 7 meV per atom, also turned up with some of the other elements, most often Mo and W."}, "notes": ["The dispersion term of r²SCAN+D4 can change abruptly with an atom's number of neighbours. As we scaled measured crystals' cells, this put steps of up to 12 meV per atom in the energies of some with Ni. We didn't check this crystal or its elements' references for such a step. One could make its cell and energy wrong."], "values": {"volume_Å3_per_atom": 18.27, "density_g_per_cm3": 10.62, "formation_energy_eV_per_atom": -0.438, "band_gap_eV": 0.0, "magnetic_order": "none"}, "structure": {"cell": {"a": 6.89, "b": 4.008, "c": 5.294}, "sites": [["Lu", "4c", 0.1794, 0.25, 0.1318], ["Ni", "4c", 0.0362, 0.25, 0.6259]], "relaxed_in": "r²SCAN+D4", "starting_structure": "a calculated one from the Materials Project", "before_relaxation": {"space_group": "Pnma", "cell": {"a": 6.887, "b": 4.015, "c": 5.297}, "sites": [["Lu", "4c", 0.1798, 0.25, 0.1321], ["Ni", "4c", 0.0355, 0.25, 0.626]]}}, "notes_on_the_results": {"notes": ["Relaxed LuNi: space group Pnma, 8 atoms in the primitive cell, 18.27 Å³ per atom, 10.62 g/cm³", "Neighbours: Lu has 7 Ni (3 at 2.80, 3 at 2.81 and 1 at 2.85 Å) and 6 Lu (4 at 3.46 and 2 at 3.48 Å). Ni has 2 Ni at 2.46 Å (109° apart) and 7 Lu (3 at 2.80, 3 at 2.81 and 1 at 2.85 Å).", "Formation energy: −0.438 eV per atom, from hcp Lu (space group P6_3/mmc, ferromagnetic in r²SCAN+D4, unlike the real metal; the moments lower it by about 25 meV per atom) and ferromagnetic fcc Ni (space group Fm-3m).", "Magnetism: no moments. No lower state came from starting with parallel or opposed spins.", "Band gap (r²SCAN+D4): none, so it is a metal. The density of states at the Fermi level, averaged over about 0.1 eV, is 0.58 per eV per atom."]}, "run_times": {"this_calculation": ["r²SCAN+D4 single point, 10 runs (8 atoms): from 8 s (224 k-points, light settings) to 35 s (224 k-points, spin-polarised, light settings) on 4 vCPUs (AMD EPYC), summing to 3.3 min.", "r²SCAN+D4 single point, 2 runs (16 atoms, 128 k-points, spin-polarised, light settings): 13 to 17 s each on 16 vCPUs (AMD EPYC).", "r²SCAN+D4 relaxation (8 atoms, 280 k-points, 6 steps): 22 s on 16 vCPUs (Intel Xeon).", "r²SCAN+D4 single point with band energies (8 atoms, 280 k-points, bands at 256 k-points): 15 s on 16 vCPUs (Intel Xeon).", "Together these used 31 vCPU-minutes."]}}